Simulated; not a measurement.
{"formula": "HfAu", "space_group": "P4/nmm", "property": "the formation energy and the cohesive energy", "method": {"name": "the RPA on formation and cohesion, starting from the crystal as relaxed in r²SCAN", "program": "VASP 6.6.1", "as_run": ["VASP calculated the energy by the RPA, with exact exchange, on r²SCAN's orbitals, for the structure that r²SCAN relaxed, and moved no atom."], "by_quantity": ["formation energy, cohesive energy: RPA"], "in_general": "Exact exchange plus correlation in the random-phase approximation (RPA), on r²SCAN's orbitals, for the relaxed crystal, its elements and most free atoms, without vibrations. It takes metals and magnets. In our tests it missed 41 measured formation enthalpies by 0.05 eV per atom on average, and r²SCAN by 0.07. Twelve light insulators' cohesive energies were 0.1 to 0.4 eV per atom below the measurements in Goldzak et al. (2022). VASP gives the exchange and correlation energies. In a second check, our DFT code repeats them for the crystal and most elements, but no free atom. Our own scripts combine and extrapolate runs with several cutoffs, k-meshes, boxes and frozen cores.", "caveats": ["The error is judged from the changes with the k-mesh and from tests against a second program. The cohesive energy's error also has an allowance for the free atoms, which is largest, and partly a guess, for an open d shell. Both errors leave out the RPA's own error.", "The RPA's orbitals, r²SCAN's and not PBEsol's, were chosen here partly because they matched measured energies and volumes slightly better, in tests that may have included this crystal."]}, "notes": ["VASP calculated the energy by the RPA, with exact exchange, on r²SCAN's orbitals, for the structure that r²SCAN relaxed, and moved no atom.", "The error is judged from the changes with the k-mesh and from tests against a second program. The cohesive energy's error also has an allowance for the free atoms, which is largest, and partly a guess, for an open d shell. Both errors leave out the RPA's own error. The calculations went as far as 100 k-points for HfAu, with reduced cutoffs on the finest mesh."], "structure": {"origin_choice": 2, "cell": {"a": 3.491, "c": 6.33}, "sites": [["Hf", "2c", 0.25, 0.25, 0.1485], ["Au", "2c", 0.25, 0.25, 0.6278]], "relaxed_in": "r²SCAN", "starting_structure": "a calculated one from the Materials Project"}, "values": {"formation_energy_by_the_RPA_in_eV_per_atom": -0.53, "cohesive_energy_by_the_RPA_in_eV_per_atom": 5.35}, "notes_on_the_results": {"notes": ["Formation energy by the RPA: −0.53 ± 0.03 eV per atom, from hcp Hf (space group P6_3/mmc) and fcc Au (space group Fm-3m), whose energies were found beforehand. Solid Hf and Au are as r²SCAN+rVV10 relaxed them.", "r²SCAN itself gives a formation energy of −0.584 eV per atom.", "Cohesive energy by the RPA: 5.35 ± 0.15 eV per atom, from free atoms, without zero-point motion. For comparison, it gives 6.3 ± 0.3 for hcp Hf and 3.29 for fcc Au, in eV per atom.", "r²SCAN itself gives a cohesive energy of 5.48 eV per atom. On the same structure as the RPA, exact exchange alone gives 2.1 eV per atom. All of these leave out spin–orbit coupling, which lowers a free atom of Hf, whose shell is open. That alone would make a measured cohesive energy lower."], "on_the_method": {"uncertainty_of_the_calculation": {"formation energy": "0.03 eV per atom", "cohesive energy": "0.15 eV per atom"}}}, "run_times": {"this_calculation": ["Choice of k-meshes: 1 s on 4 vCPUs (Intel Xeon).", "VASP, r²SCAN ground state (4 atoms, 3,888 k-points): 3.6 min on 16 vCPUs (AMD EPYC).", "VASP, RPA@r²SCAN total energy with its ground state (4 atoms, 18 k-points, 400 eV cutoff, all bands, 267 eV response cutoff): 8.7 min on 32 vCPUs (AMD EPYC).", "VASP, RPA@r²SCAN total energy at reduced cutoffs with its ground state, 2 runs (4 atoms, 320 eV cutoff, bands to 194 eV, 132 eV response cutoff): 99 s (18 k-points) and 6.5 min (48 k-points) on 16 vCPUs (Intel Xeon).", "VASP, RPA@r²SCAN total energy at reduced cutoffs with its ground state (4 atoms, 100 k-points, 320 eV cutoff, bands to 194 eV, 132 eV response cutoff): 7.8 min on 32 vCPUs (AMD EPYC).", "Together these used 12 vCPU-hours."]}}